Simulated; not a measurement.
{"property": "binding of a point defect to a dislocation", "host": "AlP", "host_structure": "zinc-blende", "dislocation": "30° Shockley partial", "burgers_vector": "1/6⟨112⟩, 2.24 Å long", "line": "⟨110⟩", "glide_plane": "{111}", "core": "P core", "form": "glide set, with its core atoms paired along the line", "defect": "interstitial Be", "series": ["Interstitials at the 30° Shockley partial (P core) in AlP, by defect", "Interstitial Be at the dislocations of AlP, by dislocation"], "definition": "The defect's energy in the perfect crystal less that at its best place found at the core, each over the same cell without it, so that a positive value means attraction. The defect is defined by the atoms added and removed, and may take any shape. The main value has the Fermi level at the middle of each method's own gap, and on each side the charge that HSE06 makes stable there, among those found. The cores' own bands keep their filling.", "cell": "A periodic cell of 576 atoms, 15.5 Å long along the line, has two straight dislocations of opposite sign, joined by a ribbon of intrinsic stacking fault. Each lies 19 Å from the nearest other, and the cell was strained to cancel its mean stress, except along the line. The two cores are chemically unlike, and can carry opposite charges, which shifts each one's electrostatic potential. One dislocation takes the defect.", "method": "Plane-wave PAW DFT in our DFT code, at 0 K, with no vibrations or spin–orbit coupling. Every run has a cutoff of 330 eV (the middle of its fade, and below the program's default for many elements) and Gaussian smearing of 0.01 eV. r²SCAN relaxed the structures, at its own lattice. The values in HSE06 and a dielectric-dependent r²SCAN hybrid (13.6% exact exchange, which is 1/ε∞ in r²SCAN) are single points on those. Each supercell's energy follows our DFT code's search for lower electronic states, magnetic ones included. The reference is a perfect supercell of 576 atoms with the same length along the line. Forces are under 0.02 eV/Å, at the k-point (¼, ¼, ¼). Charged cells have Kumagai and Oba's correction, with r²SCAN's static permittivity (a mean of 9.5), and the two cells are aligned by the potential at the atoms farthest from the cores. A charge counts only where our own test finds its carriers bound to the defect, and not spread through the cell or along a core. A carrier that only a hybrid's own relaxation would trap is missed.", "search": "At the core the learned potential PET-MAD made 96 relaxations, from unlike hollows and other places and from random leaps. At each charge of the main search another learned potential relaxed 76 starts. In 136 more in all, the interstitial had changed places with a near atom. DFT relaxed 21 structures: the lowest of those, and at other charges its own lowest and some with a bond opened. The perfect crystal was searched likewise, with 12 in DFT.", "known_errors": "This kind of calculation missed its small check against measurements. In Si, r²SCAN binds neutral O 44% and neutral B 90% more strongly than measured, and neutral Au 53% more weakly, though measurements average over sites. A weaker check of sites, mostly against images of nitride alloys, passed with 9 of 10: in eight cases in GaN, AlN and diamond (four from one experiment) r²SCAN puts the solute on the observed side of the core, as its size alone would, and in GaN it picks the dislocation that gathers more Al, but not the one that gathers more Mg. Binding energies in other hosts, and the charge levels, are unchecked. In 15 repeats, a cell with 1.8 times the atoms changed r²SCAN's binding by 0.025 eV (3%) on average, and by up to 0.08 eV (20%) for a charged dopant in GaAs. In 5, a longer line changed it by 0.016 eV (1%) on average. In 29 random cases, two searches from different seeds, one twice as wide and neither with exchanges of atoms, gave main values within 0.05 eV in 25. For a vacancy and an interstitial in SiC they differed by 0.6 and 0.7 eV (19 and 66%). In 6 cases the energy at some charge differed by over 0.1 eV, so the other charges and the levels are less sure. On 67 bindings in 14 semiconductors, r²SCAN in VASP differed by 0.024 eV (2%) on average, and at most by 0.18 eV (43%), for Cu in InP. That leaves out five in which VASP ended in another spin state, and those in which it gave no value. In 58 tests of r²SCAN, PBEsol and RPBE on small cells, these settings gave forces within 0.5% of those at 600 eV with the default cores.", "doubts": ["Some of these results are doubtful; see the notes after them."], "charge": {"at_the_core": 0, "in_the_perfect_crystal": 2}, "binding_energy_eV": {"r²SCAN": 1.92, "HSE06": 1.64, "dielectric-dependent r²SCAN hybrid": 1.88}, "agreement": "All find attraction. They span 0.28 eV, or 15% of their mean size.", "by_charge": {"+2": {"r²SCAN at the core": "4 P + 2 Al at 2.23–2.77 Å, 0.0 μB, and metastable, as freeing carriers to a band gains 0.22 eV", "r²SCAN in the perfect crystal": "4 P + 6 Al at 2.29–2.85 Å, 0.0 μB"}, "+1": {"r²SCAN at the core": "4 P + 1 Al at 2.22–2.75 Å, 1.0 μB, and metastable, as freeing carriers to a band gains 1.33 eV", "r²SCAN in the perfect crystal": "3 P + 3 Al at 2.18–2.45 Å, 1.0 μB"}, "0": {"r²SCAN at the core": "3 P at 2.08–2.47 Å, 0.0 μB", "r²SCAN in the perfect crystal": "4 P + 1 Al at 2.07–2.42 Å, 0.0 μB", "binding_eV": {"r²SCAN": 3.44, "HSE06": 3.35}}, "−1": {"r²SCAN at the core": "3 P at 2.06–2.54 Å, 1.0 μB, but not stable while the clean core is neutral, so the core itself may hold these carriers", "r²SCAN in the perfect crystal": "not calculated"}, "−2": {"r²SCAN at the core": "3 P at 2.04–2.52 Å, 0.0 μB, but not stable while the clean core is neutral, so the core itself may hold these carriers", "r²SCAN in the perfect crystal": "leaves electrons in a band"}}, "charge_levels": {"about": "Transitions between the charges that count, in eV above the perfect crystal's valence edge, so with no shallow, hydrogen-like ones. HSE06 has only the charges that r²SCAN makes stable, or nearly so, in or near its gap, at the core or in the crystal. The core's are given only within the window in which the clean core stays neutral, as judged by the clean array's bands and by opening a bond to trap two carriers.", "r²SCAN": {"crystal's_gap": 1.92, "in_the_perfect_crystal": {"+2/+1": 1.61, "+1/0": 1.84}, "window": [1.04, 1.38], "at_the_core": "none found", "binding_eV_with_the_Fermi_level_at_the_window's_ends": [2.07, 2.75]}, "HSE06": {"crystal's_gap": 2.28, "in_the_perfect_crystal": {"+2/+1": 1.93, "+1/0": 2.07}, "window": [1.08, 1.72], "at_the_core": "none found", "binding_eV_with_the_Fermi_level_at_the_window's_ends": [1.52, 2.8]}}, "structures_in_r²SCAN": {"about": "Of the main states. Atoms are given in Å from the guest, with z along the line, and at the core y normal to {111}. The crystal's nearest neighbours are 2.37 Å apart. An interstitial's clean site is the six nearest atoms of the clean cell. A Löwdin charge depends on its basis, and suits only a comparison of the two places.", "clean_core": {"period_ang": 7.75, "in_7.75_ang_of_line": {"rings_of_3_4_5_or_7_atoms": {"5": 3}, "atoms_without_their_four_usual_neighbours": {"P bonded to 3 Al and 1 P": 2}}, "shortest_and_longest_bonds_ang": {"Al–P": [2.32, 2.46], "P–P": [2.28, 2.28]}, "least_and_greatest_bond_angle_deg": [90, 125]}, "at_the_core": {"ang_from_the_core's_middle": 1.2, "side": "the extra half-plane's (compressed)", "clean_site's_Voronoi_volume_percent_over_the_crystal's": 1.0, "electron's_potential_energy_at_the_clean_site_over_the_far_atoms'_eV": -0.5, "nearest_atoms": "3 P at 2.08–2.47 Å", "host_atoms_that_moved_over_0.3_bonds": 1, "Lowdin_charge_e": 1.44, "moment_added_to_the_cell_muB": 0.0, "atoms": ["Be 0.00 0.00 0.00", "P -0.72 0.36 -1.91", "P -0.66 0.39 1.95", "P 2.41 0.53 -0.20", "P 0.38 -2.64 0.11", "Al 1.42 1.39 1.84", "Al -0.74 -1.97 -1.88", "Al 1.35 1.36 -2.24", "Al -0.71 -1.93 2.14", "Al 2.61 -1.86 -0.06", "Al -2.77 1.36 -1.42", "Al -2.73 1.37 2.42", "P -3.89 0.55 0.49", "P 1.10 3.68 1.30"]}, "in_the_perfect_crystal": {"nearest_atoms": "4 P + 6 Al at 2.29–2.85 Å", "host_atoms_that_moved_over_0.3_bonds": 0, "Lowdin_charge_e": 1.5, "moment_added_to_the_cell_muB": 0.0, "charge_correction_eV": 0.32, "atoms": ["Be 0.00 0.00 0.00", "P 0.00 -2.29 0.00", "P 2.16 0.77 0.00", "P -1.08 0.76 1.87", "P -1.08 0.77 -1.87", "Al 2.32 -1.64 0.00", "Al -1.17 -1.64 2.01", "Al -1.16 -1.64 -2.01", "Al 1.16 1.65 2.01", "Al 1.16 1.64 -2.01", "Al -2.33 1.65 0.00"]}}, "notes_on_the_results": {"doubts": ["In r²SCAN the clean cell would itself take up charge at that Fermi level, so the neutral line isn't the true reference there."]}, "run_times": ["r²SCAN relaxation of the host alone in the dipole's cell, with a search for lower electronic states, in our DFT code (576 atoms): 26 s on one H100.", "a search of a defect's sites and shapes, with the learned potential PET-MAD, 2 runs (576 atoms): 420 to 690 s each on 16 vCPUs (AMD EPYC 9755).", "r²SCAN relaxation of the defect in the dipole's cell, with a search for lower electronic states, in our DFT code, 21 runs (577 atoms): 26 to 118 s each on one H100.", "relaxations with a learned potential, and not DFT, 15 runs (577 atoms): 4 to 25 s each on one shared H100.", "r²SCAN relaxation of the host after the guest has left, in the dipole's cell, with a search for lower electronic states, in our DFT code, 4 runs (576 atoms): 32 to 37 s each on one H100.", "HSE06 single point of the defect in the dipole's cell, with a search for lower electronic states, in our DFT code, 4 runs (577 atoms): 46 to 48 s each on one H100.", "HSE06 single point of the host alone in the dipole's cell, with a search for lower electronic states, in our DFT code (576 atoms): 45 s on one H100.", "r²SCAN relaxation of carriers that the clean core traps, in the dipole's cell, with a search for lower electronic states, in our DFT code, 2 runs (576 atoms): 28 to 35 s each on one H100.", "HSE06 single point of carriers that the clean core traps, in the dipole's cell, with a search for lower electronic states, in our DFT code (576 atoms): 48 s on one H100.", "dielectric-dependent r²SCAN hybrid single point of the defect in the dipole's cell, with a search for lower electronic states, in our DFT code (577 atoms): 67 s on one H100.", "dielectric-dependent r²SCAN hybrid single point of the host alone in the dipole's cell, with a search for lower electronic states, in our DFT code (576 atoms): 65 s on one H100.", "r²SCAN relaxation of the host alone in the perfect supercell, with a search for lower electronic states, in our DFT code (576 atoms): 24 s on one H100.", "r²SCAN relaxation of the defect in the perfect supercell, with a search for lower electronic states, in our DFT code, 12 runs (577 atoms): 25 to 89 s each on one H100.", "HSE06 single point of the defect in the perfect supercell, with a search for lower electronic states, in our DFT code, 3 runs (577 atoms): 46 to 50 s each on one H100.", "HSE06 single point of the host alone in the perfect supercell, with a search for lower electronic states, in our DFT code (576 atoms): 44 s on one H100.", "dielectric-dependent r²SCAN hybrid single point of the defect in the perfect supercell, with a search for lower electronic states, in our DFT code (577 atoms): 67 s on one H100.", "dielectric-dependent r²SCAN hybrid single point of the host alone in the perfect supercell, with a search for lower electronic states, in our DFT code (576 atoms): 68 s on one H100."]}